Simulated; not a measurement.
{"formula": "BiInTe", "space_group": "Pnma", "property": "effective masses", "method": {"name": "r²SCAN+rVV10 without spin–orbit coupling or phonons, as the bare bands' conductivity masses, averaged over each edge's carriers at 300 K", "program": "The DFT code and BoltzTraP2 26.3.1", "known_error": "In our tests on two lead chalcogenides, of whose gaps spin–orbit coupling takes much, masses without it were about four times the measured ones or more."}, "notes": ["A carrier's mass is the harmonic mean over directions.", "The distance to the next band is the least at one k-point, among the states within 0.1 eV of the edge.", "Coordinates of k are in the reciprocal axes of the conventional cell.", "The remaining notes are on the crystal's structure and ground state.", "The ground state's two gaps alone don't show whether spin–orbit coupling has inverted the bands.", "Without spin–orbit coupling, the gap in r²SCAN+rVV10 of a compound of Pb, Bi or Po can be far wider than the real one, as it is in PbTe and Bi₂Te₃.", "With spin–orbit coupling a gap in r²SCAN+rVV10 is usually too narrow, unless the bands are inverted, so it needn't be nearer the real one than the gap without."], "caution": "Some of these results are doubtful; see the notes after them.", "values": {"electron_mass_mₑ": 0.28, "electron_masses_by_direction_mₑ": {"along a": 0.13, "along b": 0.53, "along c": 0.69}, "electron_density_of_states_mass_mₑ": 0.52, "effective_density_of_conduction_states_at_300_K_per_cm3": 9.4e+18, "conduction_bottom_at": "Γ", "distance_to_the_next_conduction_band_eV": 0.06, "hole_mass_mₑ": 0.65, "hole_masses_by_direction_mₑ": {"along a": 0.38, "along b": 0.62, "along c": 2.5}, "hole_density_of_states_mass_mₑ": 1.5, "effective_density_of_valence_states_at_300_K_per_cm3": 4.5e+19, "valence_top_at": "near k = (0, 0, 0.17)", "distance_to_the_next_valence_band_eV": 0.12}, "structure": {"cell": {"a": 17.417, "b": 4.414, "c": 5.393}, "sites": [["Bi", "4c", 0.0322, 0.25, 0.1655], ["In", "4c", 0.1699, 0.25, 0.8651], ["Te", "4c", 0.3261, 0.25, 0.0216]], "relaxed_in": "r²SCAN+rVV10", "starting_structure": "a calculated one from the Open Quantum Materials Database"}, "ground_state": {"method": "r²SCAN+rVV10", "program": "dft", "energy_above_hull_meV_per_atom": 0, "magnetic_order": "none"}, "notes_on_the_results": {"notes": ["Spin–orbit coupling, which is left out, takes much of HSE06's gap, so the real masses may be far from these, and even several times lighter.", "HSE06 puts the conduction bottom near k = (0, 0, 0.2), so the electrons' masses may differ from these.", "Spin–orbit coupling may invert these bands, which would make these masses false.", "With spin–orbit coupling the conduction bottom is at a point near k = (0, 0, 0.17), so the electrons' masses may differ from these.", "With spin–orbit coupling the valence top is at Γ, so the holes' masses may differ from these."]}, "run_times": {"this_property": ["r²SCAN+rVV10 single point with band energies, 6 runs (12 atoms, 60 k-points): from 10 s (bands at 36 k-points) to 27 s (bands at 320 k-points) on 16 vCPUs (AMD EPYC), summing to 2.1 min.", "r²SCAN+rVV10 single point with band energies (12 atoms, 60 k-points, bands at 1 k-point): 15 s on 4 vCPUs (AMD EPYC).", "BoltzTraP2, band interpolation and Boltzmann transport (12 atoms, 6 bands, 694 irreducible k-points): 15 s on 4 vCPUs (AMD EPYC).", "Together these used 36 vCPU-minutes."]}}